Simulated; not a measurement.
{"formula": "Fe3Pd2Pt2", "space_group": "C2/m", "property": "Bader charges", "method": {"name": "r²SCAN, with Bader's analysis of the density", "program": "our DFT code", "known_error": "In our tests on over 100 crystals, our DFT code's and VASP's mean charges of an element differed by 0.01 e in the median, and by about 0.3 e at most, in perchlorates, where our DFT code's match a calculation with all the electrons."}, "notes": ["Sites are numbered by element in the order of the structure's list, and are given only where an element's atoms differ by 0.05 e or more.", "A Bader charge is not an oxidation state: in a salt it's usually smaller, and in an alloy it also counts how the atoms share the space.", "Our own script averages the atoms' charges, and gives any maximum of the density on a bond between two like atoms of a non-metal or metalloid to those atoms.", "Electrons between the atoms, as in an electride, count as an atom's unless the density has a maximum there.", "The values leave out spin–orbit coupling.", "The remaining notes are on the crystal's structure and ground state.", "r²SCAN puts the magnetic metals Cr, Fe and Co too low in energy beside many of their compounds, so one that has been made can seem unstable, most of all where that element is among its competing phases.", "r²SCAN can give a metal moments that are too large, or that the real one lacks, and can choose the wrong order."], "values": {"mean_charges_e": {"Fe": 0.67, "Pd": -0.2, "Pt": -0.8}, "charges_of_unlike_sites_e": {"Fe1": 0.61, "Fe2": 0.7}, "mean_basin_volumes_Å3": {"Fe": 10.6, "Pd": 14.9, "Pt": 18.4}}, "structure": {"cell": {"a": 8.621, "b": 3.729, "c": 6.201, "beta": 98.83}, "sites": [["Fe", "2a", 0, 0, 0], ["Fe", "4i", 0.291, 0, 0.8499], ["Pd", "4i", 0.1407, 0, 0.4232], ["Pt", "4i", 0.4205, 0, 0.2582]], "relaxed_in": "r²SCAN", "starting_structure": "a calculated one from the Alexandria database"}, "ground_state": {"method": "r²SCAN", "program": "our DFT code", "energy_above_hull_meV_per_atom": 51, "magnetic_order": "ferromagnetic"}, "run_times": {"this_property": ["Our DFT code, r²SCAN single point with Bader charges (7 atoms, 960 k-points, spin-polarised): 59 s on 16 vCPUs (AMD EPYC)."]}}